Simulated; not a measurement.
{"formula": "La3CoPt", "space_group": "P2_1/c", "property": "plasma frequency and Fermi velocity", "method": {"name": "r²SCAN", "program": "The DFT code and BoltzTraP2 26.3.1", "known_error": "In our tests on 28 metals, its plasma frequencies missed the measured ones by 13% in the median and were mostly too high, most of all in the magnets Fe and FeSn, at 1.7 and 2.6 times the measured."}, "notes": ["BoltzTraP2 interpolated the bands from 13022 irreducible k-points. The sums over the Fermi surface are at 300 K, without spin–orbit coupling. The plasma frequency is Drude's, unscreened. All electrons are taken to have one mean free path λ, which isn't calculated. Correlations that make electrons heavier are left out.", "The remaining notes are on the crystal's structure and ground state.", "r²SCAN puts the magnetic metals Cr, Fe and Co too low in energy beside many of their compounds, so one that has been made can seem unstable, most of all where that element is among its competing phases."], "structure": {"cell": {"a": 7.361, "b": 7.195, "c": 11.28, "beta": 118.33}, "sites": [["La", "4e", 0.0906, 0.1844, 0.2437], ["La", "4e", 0.2981, 0.5269, 0.0763], ["La", "4e", 0.3281, 0.0151, 0.0544], ["Co", "4e", 0.0128, 0.1901, 0.9532], ["Pt", "4e", 0.322, 0.694, 0.8151]], "relaxed_in": "r²SCAN", "starting_structure": "a calculated one from the Alexandria database"}, "values": {"plasma_frequency_eV": 1.89, "rms_fermi_velocity_1e5_m_per_s": 2.18, "resistivity_times_mean_free_path_1e-16_ohm_m2": 32.4, "lowest_plasma_frequency_eV": 1.75, "highest_plasma_frequency_eV": 2.05, "resistivity_times_mean_free_path_along_best_axis_1e-16_ohm_m2": 29.5, "resistivity_times_mean_free_path_along_worst_axis_1e-16_ohm_m2": 37.2}, "ground_state": {"method": "r²SCAN", "program": "dft", "energy_above_hull_meV_per_atom": 95, "magnetic_order": "none"}, "notes_on_the_results": {"notes": ["The plasma frequency is 2.05 eV along a, 1.85 along b and 1.75 normal to the ab plane, with a root mean square of 1.89. On their own k-mesh, these sums have 0.75 states per eV and atom at the Fermi level.", "The resistivity times λ is 29.5 × 10⁻¹⁶ Ω m² at 8° from a, 31.4 along b and 37.2 at 8° from the normal to the ab plane, with a harmonic mean of 32.4."]}, "run_times": {"this_property": ["r²SCAN single point with band energies, 44 runs (20 atoms, 90 k-points): from 33 s (bands at 53 k-points) to 4.9 min (bands at 651 k-points) on 16 vCPUs, summing to 2.0 h.", "BoltzTraP2, band interpolation and Boltzmann transport, 5 runs (20 atoms, 12 bands): from 3 s (53 irreducible k-points) to 31 s (2,259 irreducible k-points) on 4 vCPUs (AMD EPYC), summing to 45 s.", "BoltzTraP2, band interpolation and Boltzmann transport, 2 runs (20 atoms, 12 bands): 1.7 min (6,156 irreducible k-points) and 8.6 min (13,022 irreducible k-points) on 32 vCPUs.", "Together these used 37 vCPU-hours."]}}